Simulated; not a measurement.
{"formula": "TiNbSbO6", "space_group": "P-1", "property": "Seebeck coefficient against doping and temperature", "of": {"carriers": "holes"}, "method": {"name": "Boltzmann equation at a constant relaxation time, on HSE06's bands with spin–orbit coupling, as our own script fitted them to its levels and r²SCAN's", "program": "The DFT code and BoltzTraP2 26.3.1", "known_error": "In our only tests with gaps over 1 eV in r²SCAN, on three oxides and TiCoSb, whose gaps reach 2.2 eV, it fell short of all 14 measured coefficients, typically by a third. Our checks add no k-points between the lines that a note describes, so a value can occasionally be off by several times what they show, above all where many bands cross near an edge, as in a supercell."}, "notes": ["Each mass is that of one parabolic band with as many holes and the same conductivity or Seebeck coefficient.", "The values without an axis are for grains of all orientations side by side. In so low a symmetry the axes are the conductivity's principal ones, which are found anew at each doping and temperature.", "While one sign of carrier conducts, the coefficient depends on how the relaxation time changes with energy, and not on its length. The second set of values has scattering in proportion to the density of states, which in doped crystals missed measurements by more, nearly always falling short, and sometimes had the wrong sign.", "The highest power factor is sought among the dopings of 10¹⁷ to 10²¹ per cm³ that give the coefficient the carriers' own sign, and leave the Fermi level within 0.5 eV of the gap.", "Doping only moves the Fermi level in the static crystal's bands, which is crude at 10²¹ per cm³. Phonon drag and polarons are left out, and whether the crystal can be so doped or so heated isn't calculated.", "The remaining notes are on the crystal's structure and ground state.", "The gap in r²SCAN is typically 20 to 30% too narrow, by our tests."], "values": {"net_doping_per_cm3": [1e+18, 1e+19, 1e+20, 1e+21], "seebeck_coefficient_microvolt_per_K": {"300 K": [574, 376, 186, 49], "600 K": [657, 459, 264, 92], "900 K": [705, 507, 310, 126]}, "seebeck_coefficient_with_scattering_by_density_of_states_microvolt_per_K": {"300 K": [532, 334, 146, 6], "600 K": [607, 409, 213, 40], "900 K": [656, 458, 261, 81]}, "seebeck_coefficient_by_axis_microvolt_per_K": {"best conducting": {"300 K": [570, 372, 182, 46], "600 K": [652, 454, 258, 88], "900 K": [699, 501, 305, 123]}, "second": {"300 K": [581, 384, 194, 59], "600 K": [674, 476, 281, 110], "900 K": [726, 528, 330, 139]}, "third": {"300 K": [598, 400, 207, 51], "600 K": [669, 471, 273, 82], "900 K": [703, 505, 307, 111]}}, "conductivity_over_relaxation_time_1e18_per_ohm_m_s": {"300 K": [0.023, 0.23, 2.2, 16], "600 K": [0.019, 0.19, 1.8, 14], "900 K": [0.015, 0.15, 1.4, 11]}, "conductivity_over_relaxation_time_by_axis_1e18_per_ohm_m_s": {"best conducting": {"300 K": [0.053, 0.53, 5.1, 35], "600 K": [0.042, 0.42, 4.0, 29], "900 K": [0.032, 0.32, 3.1, 24]}, "second": {"300 K": [0.011, 0.11, 1.1, 9.4], "600 K": [0.01, 0.1, 1.0, 8.3], "900 K": [0.0088, 0.088, 0.86, 7.3]}, "third": {"300 K": [0.0046, 0.046, 0.48, 4.5], "600 K": [0.0044, 0.044, 0.43, 3.5], "900 K": [0.0035, 0.035, 0.34, 2.7]}}, "fermi_level_below_the_valence_band_top_eV": {"300 K": [-0.11, -0.05, 0.02, 0.16], "600 K": [-0.28, -0.16, -0.03, 0.14], "900 K": [-0.47, -0.3, -0.11, 0.11]}, "conductivity_mass_in_electron_masses": {"300 K": [1.2, 1.2, 1.3, 1.7], "600 K": [1.5, 1.5, 1.5, 2.1], "900 K": [1.9, 1.9, 2.0, 2.5]}, "seebeck_mass_in_electron_masses": {"300 K": [1.9, 1.9, 1.8, 1.7], "600 K": [1.8, 1.8, 1.8, 1.6], "900 K": [1.7, 1.7, 1.7, 1.6]}, "highest_power_factor_over_relaxation_time_1e10_W_per_m_K2_s": {"300 K": 7.9, "600 K": 16, "900 K": 20}, "doping_at_that_power_factor_per_cm3": {"300 K": 2e+20, "600 K": 3e+20, "900 K": 5e+20}, "seebeck_coefficient_at_that_power_factor_microvolt_per_K": {"300 K": 154, "600 K": 169, "900 K": 181}, "gap_of_these_bands_eV": 3.43}, "structure": {"cell": {"a": 4.847, "b": 5.523, "c": 8.641, "alpha": 91.48, "beta": 106.28, "gamma": 90.81}, "sites": [["Ti", "2i", 0.0691, 0.3227, 0.152], ["Nb", "2i", 0.4107, 0.1816, 0.848], ["Sb", "2i", 0.3011, 0.7439, 0.5014], ["O", "2i", 0.0952, 0.9237, 0.7768], ["O", "2i", 0.1754, 0.4317, 0.7751], ["O", "2i", 0.2211, 0.6531, 0.0603], ["O", "2i", 0.3397, 0.1536, 0.0622], ["O", "2i", 0.3501, 0.4164, 0.3616], ["O", "2i", 0.4852, 0.0853, 0.6358]], "relaxed_in": "r²SCAN", "starting_structure": "a calculated one from the Materials Project"}, "ground_state": {"method": "r²SCAN", "program": "dft", "energy_above_hull_meV_per_atom": 7, "magnetic_order": "none"}, "notes_on_the_results": {"notes": ["The bands are r²SCAN's, corrected by a fit to HSE06's own levels at 44 k-points. Near the edges the fit misses a point that is left out of it by about 6 meV, on average.", "The bands have a gap of 3.43 eV, against a gap of 2.59 eV in r²SCAN with spin–orbit coupling.", "Within 0.3 eV of their top, the valence bands have maxima at the zone-boundary point k = (0, 0, 0.5) (one valley). Here k is in the reciprocal axes of the conventional cell. Valleys with a barrier of under 15 meV between them count as one. Where two bands cross, the interpolation can make the crossing look like a valley.", "The sums count the calculated bands' states within 1.2 eV of the band edges, with BoltzTraP2's limit on the Fermi function's argument (fd._FD_XMAX) set to 60. For the second set, our script finds the mean squared velocity at each energy in bins of 0.005 meV, on up to eight randomly shifted k-meshes.", "BoltzTraP2 interpolated the bands from 2,008 k-points that symmetry leaves distinct, and misses further points near the edges by about 1 meV. The crystal's lattice planes lie up to 8.3 Å apart, so each k-point near a band edge was put on a line of 12 across the zone, at right angles to those planes. As a check, the sums were repeated with lines of half as many, and with a Fourier series that is smoother from one line to the next, each time with other random shifts. That changes the given tables of Seebeck coefficients and conductivities by 1% or less, with a coefficient's size taken as at least 86 μV/K and at most 500."]}, "run_times": {"this_property": ["r²SCAN+SOC single point with band energies, 11 runs (18 atoms, 48 k-points): from 13 s (bands at 14 k-points) to 1.9 min (bands at 86 k-points) on 16 vCPUs, summing to 6.8 min.", "Gaussian-process model of a hybrid's correction to the bands, 3 runs: 3 to 4 s each on 4 vCPUs (AMD EPYC), summing to 10 s.", "HSE06+SOC single point with band energies, 3 runs (18 atoms, 24 k-points, light settings): from 69 s (bands at 9 k-points) to 2.6 min (bands at 12 k-points) on 16 vCPUs, summing to 5.2 min.", "r²SCAN+SOC single point with band energies, 16 runs (18 atoms, 48 k-points): from 35 s (bands at 92 k-points) to 5.1 min (bands at 91 k-points) on 16 vCPUs (Intel Xeon), summing to 30 min.", "BoltzTraP2, band interpolation and Boltzmann transport, 3 runs (18 atoms, 11 bands): from 33 s (1,423 irreducible k-points) to 60 s (2,008 irreducible k-points) on 4 vCPUs (AMD EPYC), summing to 2.2 min.", "BoltzTraP2, band interpolation and search for valleys (18 atoms, 11 bands, 553 irreducible k-points): 7 s on 4 vCPUs (AMD EPYC).", "Together these used 11 vCPU-hours."]}}